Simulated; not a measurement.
{"formula": "RbBr", "space_group": "Fm-3m", "property": "relaxed structure and ground state", "method": {"name": "r²SCAN+D3", "program": "dft", "in_general": "The crystal is relaxed with density functional theory in a plane-wave PAW code, using r²SCAN+D3, with spin. That is r²SCAN, a meta-GGA functional, with the D3(BJ) correction for dispersion forces. DFT starts from a learned potential's guess (PET-MAD or PET-OMat) where that lies near the starting structure, and from the starting structure too where the guess goes far. A few collinear magnetic orders are tried wherever a moment survives, and the relaxation keeps the starting symmetry unless such an order lowers it. All this is at 0 K, for perfectly ordered crystals, without zero-point energy, spin–orbit coupling or a Hubbard U. D3 adds an attraction between pairs of atoms, whose strength goes by their elements and their numbers of neighbours. It is used with Becke–Johnson damping and without its three-body term. D4 has one, but its pair terms differ too, since they depend on charges and have other fitted numbers. In the binding between layers, chains or molecules, that difference outweighed the triples in about half of 38 crystals that we compared. For some elements the pairs' strength can change abruptly with the number of neighbours, which put steps of up to 75 meV per atom in the energies of their measured crystals as we scaled the cells. Such steps turned up with Cr, Mn, Fe, Co, Ni, Ge, Mo, Tc, Ru, Pd, In, Sn, W, Re, Tl and Pb, though seldom with some of them."}, "values": {"volume_Å3_per_atom": 40.45, "density_g_per_cm3": 3.39, "formation_energy_eV_per_atom": -2.005, "band_gap_eV": 4.96, "least_direct_gap_eV": 4.96, "magnetic_order": "none"}, "structure": {"cell": {"a": 6.865}, "sites": [["Rb", "4a", 0, 0, 0], ["Br", "4b", 0.5, 0.5, 0.5]], "relaxed_in": "r²SCAN+D3", "starting_structure": "a measured one from the Crystallography Open Database", "before_relaxation": {"space_group": "Fm-3m", "cell": {"a": 6.877}, "sites": [["Rb", "4a", 0, 0, 0], ["Br", "4b", 0.5, 0.5, 0.5]]}}, "measured": ["Measured at an unlisted temperature: a = 6.877 Å (source paper unknown; COD 9009737). That cell is probably in the old kX units, and so may be 0.2% too short. The relaxed volume is 0.5% smaller.", "That cell is probably in kX units, and so 0.2% too short, which makes its volume 0.6% too small."], "notes_on_the_results": {"notes": ["Relaxed RbBr: space group Fm-3m, 2 atoms in the primitive cell, 40.45 Å³ per atom, 3.39 g/cm³", "Neighbours: Rb has 6 Br at 3.43 Å [RbBr₆ octahedron]. Br has 6 Rb at 3.43 Å.", "Formation energy: −2.005 eV per atom, from bcc Rb (space group Im-3m) and solid Br₂ (space group Cmce).", "Magnetism: no moments survive from a start with parallel spins.", "Band gap (r²SCAN+D3): 4.96 eV, direct, at Γ."]}, "run_times": {"this_calculation": ["r²SCAN+D3 single point (2 atoms, 5×5×5 k-mesh, spin-polarised): 2 s on 4 vCPUs (Intel Xeon).", "r²SCAN+D3 relaxation, 2 runs (2 atoms): 3 s (8×8×8 k-mesh, 2 steps) and 4 s (5×5×5 k-mesh, 5 steps) on 4 vCPUs (Intel Xeon).", "r²SCAN+D3 single point with band energies, 2 runs (2 atoms, 5×5×5 k-mesh): 1 s (bands at 2 k-points) and 2 s (bands at 47 k-points) on 4 vCPUs (Intel Xeon).", "s-dftd3, D3 dispersion energies at several volumes (2 atoms): 1 s on 4 vCPUs (Intel Xeon).", "Together these used 52 vCPU-seconds."]}}